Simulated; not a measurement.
{"material": "MoP on Ga₂AsSb(001)", "family": "metallic compounds on III–V and II–VI semiconductors", "design": {"semiconductor": "Ga2AsSb", "face": "(001)", "contact": "MoP"}, "name": "MoP on Ga₂AsSb(001)", "semiconductor": "Ga2AsSb", "semiconductor_face": "(001)", "contact": "MoP", "contact_structure": "relaxed from COD 1539074", "contact_space_group": "P-6m2", "spin": "none, so any magnetic order is left out", "terminating_element": null, "segregated_element": null, "method": "Periodic cells of alternating semiconductor and contact, each with two interfaces and its own orientation of the contact, which takes the strain. The learned potential PET-MAD chose each cell's endings and arrangement. Our DFT code then relaxed all but the semiconductor's middle in r²SCAN (PAW, 480 eV). A barrier joins r²SCAN's Fermi level to the bulk's HSE06 band edges through the electrostatic potential in that middle, with spin–orbit coupling in the valence edge. It and the interface energy are means of the cell's two interfaces. The interface energy is against the bulk semiconductor and the strained contact, whose strain energy is the learned potential's, at the chemical potentials given, which are in the middle of any range that is left free, and against the pure element for any added atoms. That with no reservoir has each cell at the potentials that favour it least, of those that the two crystals allow with the difference between the two mixed elements held as given. A relaxation has settled once its forces are under 0.12 eV/Å and the next step promises under 0.03 eV, or once they are under 0.35 eV/Å and two steps have gained under 0.03 eV.", "check_against_measurements": {"summary": "This method failed its comparison with measurements on such contacts. Against 47 published barriers of cleanly laid contacts on III–V crystals, nearly all pure metals and two on an antimony-covered face, it was 0.30 eV off (root mean square), and 0.19 eV too low on average. The difference between two contacts on one crystal was 0.22 eV off, which is worse than the 0.17 eV of predicting none, though the difference between two semiconductors under one metal did beat that. These compounds, the ordered alloys and interface energies are unchecked. So these values are this method's, and aren't known to be a real contact's.", "properties": {}}, "notes": ["arsenic's chemical potential is against its layers as r²SCAN relaxed them, which lie much further apart than in grey arsenic", "every interface is clean and at 0 K; the search lets the outer 3 to 4 Å of each crystal mix, which for a reactive metal can take up most or all of the contact, as that may be only 11 Å thick", "the search is short and can miss the lowest arrangement, and the barriers have no image lowering or band bending", "the k-mesh is shifted to leave out the zone's centre, so states at a band's very edge aren't sampled; a negative barrier means that the Fermi level lies in the band, and its size is rough", "VASP supplied the band edges' small steps from the k-mesh to the true extrema, and the spin–orbit shift", "the two mixed elements' chemical potentials differ as the energies of formation of GaAs and GaSb do, or as nearly as the contact allows", "Ga₂AsSb is an ordered crystal, which stands for the alloy with equal parts", "a parent compound's calculated gap is 0.2 to 0.4 eV too narrow, so this crystal's is probably narrower than the real alloy's"], "caution": "Some of these results are doubtful; see the notes after them.", "electron_barrier_eV": 0.28, "hole_barrier_eV": 0.13, "hse06_band_gap_eV": 0.41, "interface_energy_J_per_m2": 1.15, "interface_energy_with_no_reservoir_J_per_m2": 1.37, "values_are": "means over the cells", "cells_without_a_result": 0, "barrier_standard_error_eV": 0.07, "barrier_standard_error_is": "from the 0.14 eV by which such a contact's cells usually scatter", "chemical_potentials_against_the_elements_eV": {"Ga": -0.2, "As": -0.63, "Sb": -0.2, "Mo": -0.71, "P": -0.71}, "cells": [{"contact_face": "(10-11)", "contact_strains_percent": [3.3, -1.5], "area_angstrom2": 69.7, "formula": "As16Ga34Mo35P35Sb16", "electron_barrier_eV": 0.28, "hole_barrier_eV": 0.13, "interface_energy_J_per_m2": 1.18, "rough_electron_barriers_at_the_semiconductors_upper_and_lower_faces_from_the_field_in_its_middle_eV": [0.44, 0.12], "k_mesh": [4, 4, 1], "largest_force_eV_per_angstrom": 0.088, "relaxation_settled": true, "thickest_mixed_layer_angstrom": 0.0, "contact_atoms": 70, "contact_atoms_over_3.6_angstrom_from_the_semiconductors": 48, "structure_from_the_learned_potential": {"lattice_angstrom": [[0.0, 8.351, 0.0], [-8.351, -4.176, 0.0], [0.023, 2.013, 39.533]], "species": ["P", "P", "P", "P", "P", "Mo", "Mo", "Mo", "Mo", "Mo", "P", "P", "P", "P", "P", "Mo", "Mo", "Mo", "Mo", "Mo", "Ga", "Ga", "Sb", "Sb", "Sb", "Sb", "Ga", "Ga", "Ga", "Ga", "As", "As", "As", "As", "Ga", "Ga", "Ga", "Ga", "Sb", "Sb", "Sb", "Sb", "Ga", "Ga", "Ga", "Ga", "As", "As", "As", "As", "Ga", "Ga", "Ga", "Ga", "Sb", "Sb", "Sb", "Sb", "Ga", "Ga", "Ga", "Ga", "As", "As", "As", "As", "Ga", "Ga", "Ga", "Ga", "Sb", "Sb", "Sb", "Sb", "Ga", "Ga", "Ga", "Ga", "As", "As", "As", "As", "Ga", "Ga", "Ga", "Ga", "P", "P", "P", "P", "P", "Mo", "Mo", "Mo", "Mo", "Mo", "P", "P", "P", "P", "P", "Mo", "Mo", "Mo", "Mo", "Mo", "P", "P", "P", "P", "P", "Mo", "Mo", "Mo", "Mo", "Mo", "P", "P", "P", "P", "P", "Mo", "Mo", "Mo", "Mo", "Mo", "P", "P", "P", "P", "P", "Mo", "Mo", "Mo", "Mo", "Mo"], "cartesian_positions_angstrom": [[-7.521, -2.419, -15.184], [-0.835, 5.932, -15.183], [-4.178, 5.914, -15.142], [-2.513, 1.772, -15.062], [-5.842, 1.772, -15.062], [-0.864, 3.533, -14.774], [-7.49, 3.532, -14.772], [-5.847, -0.625, -14.755], [-2.51, -0.624, -14.755], [-4.177, 3.53, -14.69], [-0.733, -0.018, -13.026], [-7.622, -0.018, -13.027], [-4.177, 0.052, -12.995], [-5.835, 4.156, -12.809], [-2.518, 4.156, -12.808], [-0.868, 5.941, -12.807], [-7.484, -2.412, -12.808], [-4.175, 5.973, -12.767], [-2.425, 1.719, -12.516], [-5.928, 1.718, -12.515], [-5.976, -0.82, -11.372], [-2.386, -0.825, -11.372], [-0.408, 2.059, -10.414], [-7.942, 2.061, -10.411], [-4.174, 2.132, -10.383], [-4.185, -2.06, -9.877], [-8.344, 4.17, -8.793], [-0.006, 4.168, -8.796], [-4.174, 0.196, -8.562], [-4.176, 4.046, -8.549], [-6.312, 0.004, -7.29], [-6.307, 4.177, -7.294], [-2.037, 0.004, -7.289], [-2.043, 4.177, -7.295], [-6.264, -2.078, -5.909], [-6.29, 2.081, -5.906], [-2.087, 6.272, -5.909], [-2.062, 2.083, -5.906], [-4.176, 6.264, -4.326], [-4.176, 2.088, -4.326], [0.0, 6.264, -4.326], [-8.351, -2.088, -4.326], [-4.176, 0.0, -2.748], [-4.176, 4.176, -2.748], [0.0, 0.0, -2.748], [-8.351, 0.0, -2.748], [-6.264, 0.0, -1.374], [-6.264, 4.176, -1.374], [-2.088, 0.0, -1.374], [-2.088, 4.176, -1.374], [-6.264, -2.088, 0.0], [-6.264, 2.088, 0.0], [-2.088, 6.264, 0.0], [-2.088, 2.088, 0.0], [-4.176, 6.264, 1.579], [-4.176, 2.088, 1.579], [0.0, 6.264, 1.579], [-8.351, -2.088, 1.579], [-4.176, 0.0, 3.158], [-4.176, 4.176, 3.158], [0.0, 0.0, 3.158], [-8.351, 0.0, 3.158], [-6.264, 0.0, 4.531], [-6.264, 4.176, 4.531], [-2.088, 0.0, 4.531], [-2.088, 4.176, 4.531], [-6.258, -2.087, 5.915], [-6.263, 2.088, 5.913], [-2.095, 6.265, 5.915], [-2.091, 2.088, 5.912], [-8.351, -2.094, 7.481], [-8.354, 2.084, 7.482], [-4.177, 2.083, 7.499], [-4.177, -2.087, 7.51], [-8.354, -0.006, 9.071], [-8.348, -4.181, 9.074], [-4.175, 4.165, 9.101], [-4.174, 0.007, 9.115], [-2.073, 4.174, 10.47], [-6.277, 4.169, 10.472], [-6.286, 0.015, 10.474], [-2.066, 0.022, 10.478], [-6.238, -2.078, 11.896], [-2.106, 6.278, 11.894], [-6.53, 2.11, 11.945], [-1.825, 2.12, 11.952], [-4.158, 4.475, 13.887], [-0.806, 4.469, 13.92], [-7.511, 4.468, 13.922], [-5.791, 0.272, 13.957], [-2.524, 0.271, 13.958], [-0.837, 2.036, 14.336], [-7.477, 2.035, 14.337], [-4.155, 2.054, 14.337], [-5.832, -2.152, 14.394], [-2.482, 6.199, 14.395], [-2.498, 2.644, 16.007], [-5.816, 2.644, 16.006], [-7.506, -1.515, 16.033], [-0.809, 6.836, 16.033], [-4.158, -1.512, 16.051], [-7.493, 4.432, 16.385], [-0.821, 4.432, 16.386], [-4.156, 4.441, 16.387], [-5.829, 0.252, 16.405], [-2.486, 0.251, 16.405], [-7.503, 0.854, 18.124], [-5.825, 5.027, 18.122], [-2.489, 5.027, 18.122], [-0.812, 0.854, 18.125], [-4.157, 0.854, 18.128], [-0.817, 6.803, 18.495], [-7.498, -1.548, 18.494], [-4.157, -1.548, 18.502], [-2.49, 2.627, 18.483], [-5.825, 2.627, 18.483], [-7.493, 3.219, 20.221], [-5.826, -0.96, 20.218], [-2.487, -0.96, 20.219], [-0.82, 3.219, 20.221], [-4.156, 3.217, 20.229], [-0.819, 0.817, 20.585], [-7.494, 0.817, 20.584], [-4.156, 0.82, 20.586], [-2.491, 4.992, 20.591], [-5.821, 4.992, 20.591], [-7.494, -2.77, 22.316], [-5.819, 1.412, 22.323], [-2.491, 1.413, 22.323], [-0.817, 5.581, 22.316], [-4.155, 5.57, 22.355], [-0.827, 3.179, 22.676], [-7.484, 3.18, 22.675], [-4.156, 3.183, 22.7], [-2.495, -0.994, 22.668], [-5.816, -0.994, 22.668]]}, "structure_relaxed_in_r2scan": {"lattice_angstrom": [[0.0, 8.351, 0.0], [-8.351, -4.176, 0.0], [0.021, 1.977, 39.49]], "species": ["P", "P", "P", "P", "P", "Mo", "Mo", "Mo", "Mo", "Mo", "P", "P", "P", "P", "P", "Mo", "Mo", "Mo", "Mo", "Mo", "Ga", "Ga", "Sb", "Sb", "Sb", "Sb", "Ga", "Ga", "Ga", "Ga", "As", "As", "As", "As", "Ga", "Ga", "Ga", "Ga", "Sb", "Sb", "Sb", "Sb", "Ga", "Ga", "Ga", "Ga", "As", "As", "As", "As", "Ga", "Ga", "Ga", "Ga", "Sb", "Sb", "Sb", "Sb", "Ga", "Ga", "Ga", "Ga", "As", "As", "As", "As", "Ga", "Ga", "Ga", "Ga", "Sb", "Sb", "Sb", "Sb", "Ga", "Ga", "Ga", "Ga", "As", "As", "As", "As", "Ga", "Ga", "Ga", "Ga", "P", "P", "P", "P", "P", "Mo", "Mo", "Mo", "Mo", "Mo", "P", "P", "P", "P", "P", "Mo", "Mo", "Mo", "Mo", "Mo", "P", "P", "P", "P", "P", "Mo", "Mo", "Mo", "Mo", "Mo", "P", "P", "P", "P", "P", "Mo", "Mo", "Mo", "Mo", "Mo", "P", "P", "P", "P", "P", "Mo", "Mo", "Mo", "Mo", "Mo"], "cartesian_positions_angstrom": [[-7.52, -2.412, -15.181], [-0.831, 5.936, -15.185], [-4.175, 5.915, -15.153], [-2.512, 1.773, -15.064], [-5.842, 1.769, -15.063], [-0.862, 3.529, -14.746], [-7.486, 3.528, -14.744], [-5.839, -0.631, -14.728], [-2.512, -0.627, -14.728], [-4.176, 3.525, -14.671], [-0.732, -0.009, -13.004], [-7.625, -0.011, -12.999], [-4.177, 0.043, -12.983], [-5.835, 4.15, -12.83], [-2.52, 4.147, -12.833], [-0.87, 5.955, -12.814], [-7.486, -2.397, -12.809], [-4.179, 5.988, -12.778], [-2.427, 1.707, -12.556], [-5.931, 1.708, -12.555], [-5.992, -0.808, -11.331], [-2.361, -0.807, -11.33], [-0.406, 2.047, -10.408], [-7.95, 2.046, -10.41], [-4.178, 2.147, -10.41], [-4.178, -2.07, -9.883], [-8.346, 4.155, -8.792], [-0.007, 4.156, -8.793], [-4.176, 0.221, -8.584], [-4.176, 4.045, -8.573], [-6.311, 0.006, -7.291], [-6.306, 4.169, -7.295], [-2.041, 0.006, -7.29], [-2.046, 4.169, -7.295], [-6.261, -2.085, -5.911], [-6.292, 2.08, -5.905], [-2.09, 6.266, -5.911], [-2.06, 2.081, -5.905], [-4.176, 6.264, -4.326], [-4.176, 2.088, -4.326], [0.0, 6.264, -4.326], [-8.351, -2.088, -4.326], [-4.176, 0.0, -2.748], [-4.176, 4.176, -2.748], [0.0, 0.0, -2.748], [-8.351, 0.0, -2.748], [-6.264, 0.0, -1.374], [-6.264, 4.176, -1.374], [-2.088, 0.0, -1.374], [-2.088, 4.176, -1.374], [-6.264, -2.088, 0.0], [-6.264, 2.088, 0.0], [-2.088, 6.264, 0.0], [-2.088, 2.088, 0.0], [-4.176, 6.264, 1.579], [-4.176, 2.088, 1.579], [0.0, 6.264, 1.579], [-8.351, -2.088, 1.579], [-4.176, 0.0, 3.158], [-4.176, 4.176, 3.158], [0.0, 0.0, 3.158], [-8.351, 0.0, 3.158], [-6.264, 0.0, 4.531], [-6.264, 4.176, 4.531], [-2.088, 0.0, 4.531], [-2.088, 4.176, 4.531], [-6.258, -2.088, 5.918], [-6.265, 2.087, 5.921], [-2.092, 6.264, 5.918], [-2.086, 2.087, 5.921], [-8.344, -2.094, 7.501], [-8.357, 2.082, 7.501], [-4.175, 2.078, 7.506], [-4.174, -2.085, 7.511], [-8.348, -0.008, 9.088], [-8.351, -4.183, 9.089], [-4.174, 4.167, 9.084], [-4.172, -0.001, 9.111], [-2.092, 4.156, 10.468], [-6.255, 4.154, 10.467], [-6.274, 0.016, 10.482], [-2.073, 0.022, 10.485], [-6.196, -2.106, 11.865], [-2.144, 6.248, 11.862], [-6.422, 2.106, 11.97], [-1.934, 2.113, 11.98], [-4.159, 4.484, 13.871], [-0.787, 4.485, 13.924], [-7.531, 4.486, 13.928], [-5.789, 0.281, 13.96], [-2.528, 0.278, 13.961], [-0.856, 2.034, 14.365], [-7.46, 2.033, 14.366], [-4.154, 2.043, 14.339], [-5.832, -2.156, 14.396], [-2.481, 6.193, 14.397], [-2.506, 2.68, 16.013], [-5.804, 2.684, 16.011], [-7.506, -1.487, 16.017], [-0.804, 6.861, 16.018], [-4.156, -1.487, 16.029], [-7.495, 4.455, 16.378], [-0.824, 4.456, 16.375], [-4.155, 4.468, 16.363], [-5.829, 0.276, 16.395], [-2.485, 0.274, 16.396], [-7.505, 0.865, 18.116], [-5.82, 5.043, 18.111], [-2.492, 5.039, 18.113], [-0.807, 0.865, 18.116], [-4.157, 0.866, 18.12], [-0.819, 6.808, 18.48], [-7.496, -1.541, 18.482], [-4.155, -1.538, 18.486], [-2.486, 2.629, 18.484], [-5.827, 2.632, 18.482], [-7.497, 3.215, 20.202], [-5.822, -0.958, 20.197], [-2.488, -0.959, 20.198], [-0.812, 3.216, 20.2], [-4.156, 3.215, 20.212], [-0.819, 0.812, 20.571], [-7.493, 0.813, 20.573], [-4.155, 0.82, 20.57], [-2.488, 4.985, 20.573], [-5.824, 4.987, 20.571], [-7.49, -2.785, 22.302], [-5.815, 1.4, 22.314], [-2.491, 1.4, 22.312], [-0.818, 5.57, 22.304], [-4.156, 5.554, 22.332], [-0.824, 3.164, 22.648], [-7.485, 3.163, 22.65], [-4.155, 3.168, 22.676], [-2.495, -1.006, 22.637], [-5.815, -1.007, 22.637]]}}, {"contact_face": "(10-11)", "contact_strains_percent": [-1.5, -3.2], "area_angstrom2": 104.6, "formula": "As24Ga54Mo48P48Sb32", "electron_barrier_eV": 0.34, "hole_barrier_eV": 0.07, "interface_energy_J_per_m2": 1.19, "rough_electron_barriers_at_the_semiconductors_upper_and_lower_faces_from_the_field_in_its_middle_eV": [0.25, 0.43], "k_mesh": [4, 2, 1], "largest_force_eV_per_angstrom": 0.101, "relaxation_settled": true, "thickest_mixed_layer_angstrom": 0.0, "contact_atoms": 96, "contact_atoms_over_3.6_angstrom_from_the_semiconductors": 64, "structure_from_the_learned_potential": {"lattice_angstrom": [[8.351, 0.0, 0.0], [0.0, 12.527, 0.0], [1.658, -4.703, 40.692]], "species": ["P", "P", "P", "P", "P", "P", "P", "P", "Mo", "Mo", "Mo", "Mo", "Mo", "Mo", "Mo", "Mo", "P", "P", "P", "P", "Mo", "Mo", "P", "P", "Mo", "P", "P", "Mo", "Mo", "Mo", "Mo", "Mo", "Ga", "Ga", "Ga", "Ga", "Ga", "Ga", "Sb", "Sb", "Sb", "Sb", "Sb", "Sb", "Sb", "Sb", "Ga", "Ga", "Ga", "Ga", "Ga", "Ga", "As", "As", "As", "As", "As", "As", "Ga", "Ga", "Ga", "Ga", "Ga", "Ga", "Sb", "Sb", "Sb", "Sb", "Sb", "Sb", "Ga", "Ga", "Ga", "Ga", "Ga", "Ga", "As", "As", "As", "As", "As", "As", "Ga", "Ga", "Ga", "Ga", "Ga", "Ga", "Sb", "Sb", "Sb", "Sb", "Sb", "Sb", "Ga", "Ga", "Ga", "Ga", "Ga", "Ga", "As", "As", "As", "As", "As", "As", "Ga", "Ga", "Ga", "Ga", "Ga", "Ga", "Sb", "Sb", "Sb", "Sb", "Sb", "Sb", "Ga", "Ga", "Ga", "Ga", "Ga", "Ga", "As", "As", "As", "As", "As", "As", "Ga", "Ga", "Ga", "Ga", "Ga", "Ga", "Sb", "Sb", "Sb", "Sb", "Sb", "Sb", "P", "P", "P", "P", "P", "P", "P", "P", "Mo", "Mo", "Mo", "Mo", "Mo", "Mo", "Mo", "Mo", "P", "P", "P", "P", "P", "P", "P", "P", "Mo", "Mo", "Mo", "Mo", "Mo", "Mo", "Mo", "Mo", "P", "P", "P", "P", "P", "P", "P", "P", "Mo", "Mo", "Mo", "Mo", "Mo", "Mo", "Mo", "Mo", "P", "P", "P", "P", "P", "P", "P", "P", "Mo", "Mo", "Mo", "Mo", "Mo", "Mo", "Mo", "Mo"], "cartesian_positions_angstrom": [[6.007, 2.347, -16.561], [1.832, 10.172, -16.561], [1.831, 7.045, -16.548], [6.007, 5.472, -16.548], [6.008, 11.742, -16.511], [1.831, 3.909, -16.509], [1.831, 0.776, -16.512], [6.006, 8.609, -16.509], [7.804, 0.777, -16.17], [3.622, 5.475, -16.176], [7.807, 3.908, -16.171], [3.632, 8.608, -16.172], [3.628, 11.739, -16.169], [7.798, 10.176, -16.164], [7.797, 7.041, -16.176], [3.621, 2.34, -16.164], [0.071, 2.326, -14.208], [0.063, 8.605, -14.218], [4.239, 3.913, -14.218], [4.247, 10.192, -14.209], [6.061, 2.345, -14.214], [1.886, 10.172, -14.212], [4.236, 7.037, -14.197], [0.066, 11.728, -14.18], [1.878, 7.034, -14.198], [0.061, 5.481, -14.195], [4.242, 0.79, -14.179], [6.055, 5.484, -14.196], [6.065, 11.771, -14.13], [1.888, 0.745, -14.127], [1.882, 3.913, -14.111], [6.058, 8.605, -14.11], [6.344, 0.847, -11.985], [2.162, 11.672, -11.979], [2.124, 5.458, -11.957], [2.109, 2.32, -11.939], [6.284, 10.199, -11.94], [6.293, 7.063, -11.952], [2.105, 8.639, -11.926], [6.278, 3.88, -11.922], [0.075, 10.475, -10.339], [0.022, 6.263, -10.336], [4.155, 10.531, -10.315], [4.192, 6.272, -10.332], [-0.022, 2.008, -10.316], [4.255, 2.057, -10.34], [4.098, 8.375, -8.701], [8.272, 4.164, -8.701], [0.051, 8.356, -8.694], [4.225, 4.174, -8.692], [4.203, 12.553, -8.616], [8.375, 12.508, -8.619], [6.284, 0.001, -7.25], [6.255, 4.175, -7.259], [6.253, 8.366, -7.358], [2.107, 12.534, -7.254], [2.076, 4.166, -7.357], [2.079, 8.359, -7.26], [6.263, 10.415, -5.92], [6.265, 2.095, -5.896], [6.262, 6.298, -5.929], [2.089, 10.442, -5.898], [2.087, 2.119, -5.92], [2.087, 6.237, -5.929], [0.0, 10.439, -4.326], [8.351, 2.088, -4.326], [0.0, 6.264, -4.326], [4.176, 10.439, -4.326], [4.176, 2.088, -4.326], [4.176, 6.264, -4.326], [0.0, 0.0, -2.748], [8.351, 4.176, -2.748], [8.351, 8.351, -2.748], [4.176, 12.527, -2.748], [4.176, 4.176, -2.748], [4.176, 8.351, -2.748], [6.264, 0.0, -1.374], [6.264, 4.176, -1.374], [6.264, 8.351, -1.374], [2.088, 12.527, -1.374], [2.088, 4.176, -1.374], [2.088, 8.351, -1.374], [6.264, 10.439, 0.0], [6.264, 2.088, 0.0], [6.264, 6.264, 0.0], [2.088, 10.439, 0.0], [2.088, 2.088, 0.0], [2.088, 6.264, 0.0], [0.0, 10.439, 1.579], [8.351, 2.088, 1.579], [0.0, 6.264, 1.579], [4.176, 10.439, 1.579], [4.176, 2.088, 1.579], [4.176, 6.264, 1.579], [0.0, 0.0, 3.158], [8.351, 4.176, 3.158], [8.351, 8.351, 3.158], [4.176, 12.527, 3.158], [4.176, 4.176, 3.158], [4.176, 8.351, 3.158], [6.264, 0.0, 4.531], [6.264, 4.176, 4.531], [6.264, 8.351, 4.531], [2.088, 12.527, 4.531], [2.088, 4.176, 4.531], [2.088, 8.351, 4.531], [6.259, 10.449, 5.919], [6.268, 2.08, 5.92], [6.262, 6.264, 5.889], [2.092, 10.448, 5.92], [2.083, 2.079, 5.919], [2.086, 6.265, 5.888], [-0.002, 6.237, 7.457], [4.174, 6.282, 7.456], [4.176, 2.031, 7.498], [-0.001, 10.486, 7.499], [0.001, 2.073, 7.528], [4.176, 10.445, 7.527], [4.164, 4.173, 8.973], [8.338, 8.345, 8.975], [0.004, 4.18, 9.087], [4.178, 8.337, 9.086], [0.008, 0.01, 9.166], [4.184, 12.508, 9.166], [6.186, 4.182, 10.387], [2.01, 8.332, 10.389], [2.156, 4.178, 10.41], [6.329, 8.337, 10.411], [2.098, 0.004, 10.579], [6.272, 12.514, 10.581], [6.258, 6.249, 11.788], [2.079, 6.265, 11.789], [2.049, 10.36, 11.847], [6.226, 2.158, 11.849], [6.372, 10.361, 11.903], [2.202, 2.153, 11.902], [4.187, 9.852, 13.289], [4.168, 6.953, 13.291], [0.017, 2.654, 13.289], [-0.008, 5.553, 13.292], [0.058, 10.264, 13.622], [4.235, 2.25, 13.623], [2.252, 11.771, 15.6], [6.429, 0.741, 15.6], [6.415, 3.934, 15.628], [2.239, 8.577, 15.63], [6.434, 7.083, 15.649], [2.258, 5.429, 15.648], [6.381, 10.185, 15.712], [2.205, 2.327, 15.713], [4.014, 3.856, 16.033], [8.188, 8.656, 16.034], [8.194, 11.711, 16.047], [4.018, 0.8, 16.048], [3.989, 10.165, 16.066], [8.166, 2.347, 16.067], [8.192, 5.493, 16.071], [4.018, 7.02, 16.071], [4.639, 2.338, 17.776], [0.464, 10.173, 17.777], [4.654, 5.456, 17.773], [0.477, 7.055, 17.775], [4.65, 11.743, 17.783], [0.475, 0.766, 17.781], [4.646, 8.598, 17.79], [0.471, 3.913, 17.79], [6.455, 0.776, 18.115], [2.279, 11.733, 18.118], [2.278, 8.608, 18.127], [6.454, 3.903, 18.127], [6.452, 7.04, 18.132], [2.277, 5.469, 18.13], [6.44, 10.171, 18.157], [2.264, 2.336, 18.157], [2.871, 10.173, 19.912], [7.047, 8.597, 19.917], [2.873, 0.763, 19.914], [7.047, 11.747, 19.909], [2.872, 3.914, 19.913], [7.047, 2.338, 19.908], [2.872, 7.04, 19.907], [7.049, 5.471, 19.913], [4.672, 11.734, 20.276], [0.49, 10.17, 20.261], [4.666, 2.34, 20.26], [0.495, 0.773, 20.273], [4.671, 5.473, 20.269], [0.493, 3.905, 20.276], [4.668, 8.604, 20.276], [0.495, 7.037, 20.272], [5.258, 10.167, 22.068], [1.085, 8.606, 22.059], [5.258, 0.778, 22.058], [1.086, 11.731, 22.06], [5.263, 3.907, 22.057], [1.084, 2.338, 22.062], [5.26, 7.035, 22.063], [1.082, 5.475, 22.066], [7.056, 11.736, 22.372], [2.881, 10.168, 22.388], [7.056, 2.342, 22.379], [2.879, 0.769, 22.381], [7.056, 5.471, 22.389], [2.881, 3.906, 22.372], [7.056, 8.597, 22.379], [2.88, 7.042, 22.377]]}, "structure_relaxed_in_r2scan": {"lattice_angstrom": [[8.351, 0.0, 0.0], [0.0, 12.527, 0.0], [1.557, -4.7, 40.715]], "species": ["P", "P", "P", "P", "P", "P", "P", "P", "Mo", "Mo", "Mo", "Mo", "Mo", "Mo", "Mo", "Mo", "P", "P", "P", "P", "Mo", "Mo", "P", "P", "Mo", "P", "P", "Mo", "Mo", "Mo", "Mo", "Mo", "Ga", "Ga", "Ga", "Ga", "Ga", "Ga", "Sb", "Sb", "Sb", "Sb", "Sb", "Sb", "Sb", "Sb", "Ga", "Ga", "Ga", "Ga", "Ga", "Ga", "As", "As", "As", "As", "As", "As", "Ga", "Ga", "Ga", "Ga", "Ga", "Ga", "Sb", "Sb", "Sb", "Sb", "Sb", "Sb", "Ga", "Ga", "Ga", "Ga", "Ga", "Ga", "As", "As", "As", "As", "As", "As", "Ga", "Ga", "Ga", "Ga", "Ga", "Ga", "Sb", "Sb", "Sb", "Sb", "Sb", "Sb", "Ga", "Ga", "Ga", "Ga", "Ga", "Ga", "As", "As", "As", "As", "As", "As", "Ga", "Ga", "Ga", "Ga", "Ga", "Ga", "Sb", "Sb", "Sb", "Sb", "Sb", "Sb", "Ga", "Ga", "Ga", "Ga", "Ga", "Ga", "As", "As", "As", "As", "As", "As", "Ga", "Ga", "Ga", "Ga", "Ga", "Ga", "Sb", "Sb", "Sb", "Sb", "Sb", "Sb", "P", "P", "P", "P", "P", "P", "P", "P", "Mo", "Mo", "Mo", "Mo", "Mo", "Mo", "Mo", "Mo", "P", "P", "P", "P", "P", "P", "P", "P", "Mo", "Mo", "Mo", "Mo", "Mo", "Mo", "Mo", "Mo", "P", "P", "P", "P", "P", "P", "P", "P", "Mo", "Mo", "Mo", "Mo", "Mo", "Mo", "Mo", "Mo", "P", "P", "P", "P", "P", "P", "P", "P", "Mo", "Mo", "Mo", "Mo", "Mo", "Mo", "Mo", "Mo"], "cartesian_positions_angstrom": [[6.0, 2.345, -16.595], [1.825, 10.176, -16.597], [1.822, 7.043, -16.575], [5.996, 5.476, -16.576], [6.003, 11.741, -16.545], [1.828, 3.908, -16.539], [1.828, 0.777, -16.544], [6.004, 8.608, -16.539], [7.795, 0.777, -16.178], [3.611, 5.476, -16.183], [7.794, 3.908, -16.174], [3.617, 8.61, -16.176], [3.622, 11.741, -16.177], [7.785, 10.18, -16.177], [7.786, 7.04, -16.183], [3.608, 2.34, -16.176], [0.06, 2.332, -14.219], [0.04, 8.614, -14.192], [4.216, 3.907, -14.193], [4.237, 10.188, -14.221], [6.046, 2.348, -14.253], [1.872, 10.171, -14.252], [4.216, 7.05, -14.222], [0.042, 11.73, -14.2], [1.85, 7.05, -14.225], [0.041, 5.466, -14.222], [4.216, 0.786, -14.194], [6.026, 5.469, -14.224], [6.039, 11.777, -14.157], [1.862, 0.742, -14.159], [1.866, 3.915, -14.135], [6.042, 8.604, -14.137], [6.349, 0.863, -11.964], [2.17, 11.654, -11.962], [2.091, 5.472, -11.92], [2.114, 2.307, -11.925], [6.29, 10.217, -11.925], [6.269, 7.045, -11.921], [2.165, 8.65, -11.974], [6.334, 3.867, -11.97], [0.092, 10.443, -10.337], [0.002, 6.243, -10.317], [4.181, 10.544, -10.297], [4.176, 6.283, -10.318], [0.005, 1.983, -10.298], [4.268, 2.085, -10.336], [4.088, 8.386, -8.699], [8.262, 4.141, -8.698], [0.052, 8.335, -8.685], [4.225, 4.193, -8.684], [4.224, 12.559, -8.618], [8.398, 12.495, -8.618], [6.3, 0.002, -7.251], [6.251, 4.169, -7.249], [6.25, 8.361, -7.351], [2.124, 12.527, -7.252], [2.072, 4.168, -7.35], [2.076, 8.36, -7.249], [6.264, 10.415, -5.917], [6.267, 2.088, -5.887], [6.263, 6.296, -5.922], [2.091, 10.442, -5.888], [2.088, 2.114, -5.917], [2.087, 6.233, -5.922], [0.0, 10.439, -4.326], [8.351, 2.088, -4.326], [0.0, 6.264, -4.326], [4.176, 10.439, -4.326], [4.176, 2.088, -4.326], [4.176, 6.264, -4.326], [0.0, 0.0, -2.748], [8.351, 4.176, -2.748], [8.351, 8.351, -2.748], [4.176, 12.527, -2.748], [4.176, 4.176, -2.748], [4.176, 8.351, -2.748], [6.264, 0.0, -1.374], [6.264, 4.176, -1.374], [6.264, 8.351, -1.374], [2.088, 12.527, -1.374], [2.088, 4.176, -1.374], [2.088, 8.351, -1.374], [6.264, 10.439, 0.0], [6.264, 2.088, 0.0], [6.264, 6.264, 0.0], [2.088, 10.439, 0.0], [2.088, 2.088, 0.0], [2.088, 6.264, 0.0], [0.0, 10.439, 1.579], [8.351, 2.088, 1.579], [0.0, 6.264, 1.579], [4.176, 10.439, 1.579], [4.176, 2.088, 1.579], [4.176, 6.264, 1.579], [0.0, 0.0, 3.158], [8.351, 4.176, 3.158], [8.351, 8.351, 3.158], [4.176, 12.527, 3.158], [4.176, 4.176, 3.158], [4.176, 8.351, 3.158], [6.264, 0.0, 4.531], [6.264, 4.176, 4.531], [6.264, 8.351, 4.531], [2.088, 12.527, 4.531], [2.088, 4.176, 4.531], [2.088, 8.351, 4.531], [6.261, 10.448, 5.921], [6.272, 2.079, 5.921], [6.265, 6.262, 5.893], [2.097, 10.447, 5.921], [2.086, 2.078, 5.922], [2.09, 6.264, 5.892], [0.003, 6.232, 7.462], [4.178, 6.289, 7.462], [4.18, 2.028, 7.501], [0.005, 10.492, 7.501], [0.005, 2.079, 7.532], [4.181, 10.441, 7.532], [4.176, 4.173, 8.968], [8.351, 8.347, 8.968], [0.007, 4.181, 9.102], [4.183, 8.339, 9.103], [0.014, 0.016, 9.166], [4.19, 12.503, 9.166], [6.192, 4.187, 10.397], [2.016, 8.332, 10.398], [2.171, 4.176, 10.41], [6.347, 8.342, 10.41], [2.106, 0.001, 10.579], [6.281, 12.518, 10.579], [6.291, 6.26, 11.799], [2.115, 6.258, 11.799], [2.064, 10.36, 11.867], [6.239, 2.158, 11.867], [6.386, 10.367, 11.904], [2.211, 2.151, 11.904], [4.215, 9.839, 13.274], [4.202, 6.959, 13.281], [0.039, 2.676, 13.274], [0.027, 5.557, 13.281], [0.063, 10.239, 13.613], [4.238, 2.28, 13.614], [2.302, 11.781, 15.606], [6.477, 0.733, 15.603], [6.449, 3.948, 15.652], [2.273, 8.566, 15.651], [6.47, 7.087, 15.662], [2.294, 5.428, 15.659], [6.408, 10.191, 15.721], [2.232, 2.324, 15.722], [4.038, 3.854, 16.038], [8.214, 8.661, 16.037], [8.23, 11.703, 16.048], [4.055, 0.812, 16.047], [4.011, 10.155, 16.07], [8.186, 2.359, 16.07], [8.221, 5.491, 16.085], [4.043, 7.024, 16.086], [4.661, 2.338, 17.78], [0.487, 10.176, 17.78], [4.68, 5.451, 17.77], [0.501, 7.062, 17.771], [4.68, 11.753, 17.772], [0.505, 0.762, 17.771], [4.674, 8.602, 17.79], [0.5, 3.914, 17.791], [6.484, 0.781, 18.099], [2.308, 11.734, 18.101], [2.299, 8.611, 18.112], [6.476, 3.901, 18.111], [6.474, 7.037, 18.117], [2.301, 5.479, 18.114], [6.459, 10.177, 18.137], [2.282, 2.337, 18.138], [2.852, 10.177, 19.915], [7.025, 8.597, 19.916], [2.849, 0.761, 19.917], [7.026, 11.752, 19.911], [2.85, 3.918, 19.912], [7.027, 2.337, 19.911], [2.851, 7.042, 19.911], [7.027, 5.471, 19.918], [4.644, 11.735, 20.267], [0.461, 10.172, 20.259], [4.636, 2.341, 20.259], [0.468, 0.778, 20.263], [4.646, 5.477, 20.26], [0.461, 3.906, 20.27], [4.637, 8.608, 20.269], [0.469, 7.038, 20.263], [5.209, 10.171, 22.075], [1.033, 8.606, 22.064], [5.204, 0.775, 22.068], [1.032, 11.738, 22.064], [5.21, 3.91, 22.06], [1.033, 2.34, 22.072], [5.21, 7.037, 22.068], [1.032, 5.477, 22.073], [7.01, 11.739, 22.369], [2.828, 10.172, 22.376], [7.004, 2.344, 22.367], [2.83, 0.772, 22.374], [7.007, 5.473, 22.38], [2.834, 3.906, 22.366], [7.01, 8.6, 22.368], [2.835, 7.047, 22.367]]}}, {"contact_face": "(10-11)", "contact_strains_percent": [3.3, -1.5], "area_angstrom2": 69.7, "formula": "As17Ga36Mo35P35Sb20", "electron_barrier_eV": 0.27, "hole_barrier_eV": 0.14, "interface_energy_J_per_m2": 1.19, "k_mesh": [4, 4, 1], "largest_force_eV_per_angstrom": 0.093, "relaxation_settled": true, "thickest_mixed_layer_angstrom": 0.0, "contact_atoms": 70, "contact_atoms_over_3.6_angstrom_from_the_semiconductors": 48, "structure_from_the_learned_potential": {"lattice_angstrom": [[-8.351, 0.0, 0.0], [-4.176, -8.351, 0.0], [-4.359, -1.248, 42.082]], "species": ["P", "P", "P", "P", "P", "Mo", "Mo", "Mo", "Mo", "Mo", "P", "P", "P", "P", "P", "Mo", "Mo", "Mo", "Mo", "Mo", "Ga", "Ga", "Ga", "Ga", "As", "Sb", "Sb", "Sb", "Sb", "Ga", "Ga", "Ga", "Ga", "As", "As", "As", "As", "Ga", "Ga", "Ga", "Ga", "Sb", "Sb", "Sb", "Sb", "Ga", "Ga", "Ga", "Ga", "As", "As", "As", "As", "Ga", "Ga", "Ga", "Ga", "Sb", "Sb", "Sb", "Sb", "Ga", "Ga", "Ga", "Ga", "As", "As", "As", "As", "Ga", "Ga", "Ga", "Ga", "Sb", "Sb", "Sb", "Sb", "Ga", "Ga", "Ga", "Ga", "As", "As", "As", "As", "Ga", "Ga", "Ga", "Ga", "Sb", "Sb", "Sb", "Sb", "P", "P", "P", "P", "P", "Mo", "Mo", "Mo", "Mo", "Mo", "P", "P", "P", "P", "P", "Mo", "Mo", "Mo", "Mo", "Mo", "P", "P", "P", "P", "P", "Mo", "Mo", "Mo", "Mo", "Mo", "P", "P", "P", "P", "P", "Mo", "Mo", "Mo", "Mo", "Mo", "P", "P", "P", "P", "P", "Mo", "Mo", "Mo", "Mo", "Mo"], "cartesian_positions_angstrom": [[-9.709, -7.948, -16.037], [-9.71, -4.614, -16.04], [-5.522, -2.938, -16.072], [-1.346, -1.273, -16.072], [-5.513, -6.281, -16.014], [-3.12, -2.951, -15.692], [-7.31, -4.602, -15.679], [-7.294, -1.258, -15.691], [-7.309, -7.959, -15.678], [-11.472, -6.28, -15.658], [-7.945, -6.28, -13.938], [-3.785, -1.333, -13.899], [-7.96, -2.874, -13.902], [-3.749, -4.603, -13.816], [-12.101, -7.954, -13.816], [-5.548, -2.998, -13.719], [-1.37, -1.207, -13.718], [-9.708, -4.588, -13.588], [-9.709, -7.97, -13.586], [-5.52, -6.277, -13.598], [-7.196, -4.581, -12.218], [-7.199, -7.974, -12.211], [-2.174, -2.795, -11.776], [-6.332, -1.416, -11.761], [-10.217, -6.277, -11.674], [-4.367, -6.266, -10.616], [-8.432, -2.021, -10.249], [-4.239, -2.14, -10.232], [-8.074, -6.262, -10.086], [-4.234, -8.247, -8.763], [-4.233, -4.276, -8.764], [-8.3, -4.075, -8.579], [-4.118, -0.086, -8.564], [-10.472, -4.203, -7.341], [-6.223, -4.186, -7.249], [-10.472, -8.319, -7.339], [-2.043, 0.02, -7.241], [-10.438, -6.259, -5.923], [-6.266, -6.256, -5.879], [-6.264, -2.055, -5.92], [-2.088, -2.115, -5.919], [-8.351, -6.264, -4.326], [-4.176, -6.264, -4.326], [-4.176, -2.088, -4.326], [-8.351, -2.088, -4.326], [-8.351, -4.176, -2.748], [-4.176, -4.176, -2.748], [-4.176, 0.0, -2.748], [0.0, 0.0, -2.748], [-10.439, -4.176, -1.374], [-6.264, -4.176, -1.374], [-10.439, -8.351, -1.374], [-2.088, 0.0, -1.374], [-10.439, -6.264, 0.0], [-6.264, -6.264, 0.0], [-6.264, -2.088, 0.0], [-2.088, -2.088, 0.0], [-8.351, -6.264, 1.579], [-4.176, -6.264, 1.579], [-4.176, -2.088, 1.579], [-8.351, -2.088, 1.579], [-8.351, -4.176, 3.158], [-4.176, -4.176, 3.158], [-4.176, 0.0, 3.158], [0.0, 0.0, 3.158], [-10.439, -4.176, 4.531], [-6.264, -4.176, 4.531], [-10.439, -8.351, 4.531], [-2.088, 0.0, 4.531], [-10.437, -6.275, 5.909], [-6.269, -6.273, 5.911], [-6.27, -2.077, 5.911], [-2.086, -2.075, 5.909], [-4.176, -2.041, 7.482], [-4.176, -6.32, 7.483], [-8.354, -6.291, 7.507], [-8.355, -2.07, 7.508], [-4.154, -4.18, 8.949], [-8.354, -4.181, 9.044], [-8.354, -8.348, 9.156], [-8.353, -0.013, 9.157], [-6.195, -4.184, 10.328], [-2.137, -4.182, 10.363], [-2.092, -0.015, 10.572], [-10.441, -8.349, 10.574], [-6.232, -6.18, 11.809], [-6.232, -2.188, 11.809], [-10.529, -6.182, 11.861], [-2.178, -2.182, 11.862], [-8.353, -5.63, 13.247], [-8.354, -2.729, 13.25], [-4.222, -6.106, 13.556], [-4.222, -2.274, 13.557], [-6.444, -0.798, 15.54], [-6.446, -7.573, 15.541], [-6.458, -4.184, 15.546], [-10.556, -5.853, 15.629], [-2.205, -2.52, 15.631], [-3.994, -4.187, 15.78], [-4.0, -7.483, 15.953], [-4.001, -0.89, 15.954], [-8.151, -5.866, 15.993], [-8.15, -2.504, 15.994], [-4.591, -5.849, 17.629], [-4.59, -2.524, 17.629], [-8.782, -7.544, 17.653], [-0.431, -0.827, 17.654], [-8.771, -4.186, 17.672], [-6.362, -4.187, 17.99], [-6.38, -7.522, 18.005], [-6.38, -0.85, 18.004], [-10.543, -5.854, 18.039], [-2.191, -2.519, 18.041], [-2.795, -4.187, 19.762], [-6.966, -2.518, 19.746], [-2.794, -0.838, 19.753], [-11.146, -7.536, 19.752], [-6.966, -5.856, 19.747], [-4.566, -5.86, 20.104], [-8.735, -4.188, 20.12], [-4.566, -2.515, 20.103], [-0.392, -0.848, 20.116], [-8.743, -7.526, 20.116], [-5.151, -4.188, 21.839], [-9.33, -2.514, 21.85], [-5.151, -0.848, 21.845], [-5.152, -7.526, 21.847], [-9.328, -5.861, 21.852], [-6.926, -5.86, 22.21], [-2.748, -4.189, 22.211], [-6.925, -2.516, 22.206], [-2.75, -0.842, 22.213], [-11.102, -7.531, 22.21], [-7.516, -4.19, 23.944], [-3.341, -2.514, 23.946], [-7.514, -0.846, 23.948], [-7.514, -7.528, 23.964], [-3.34, -5.862, 23.948], [-9.289, -5.868, 24.307], [-5.11, -4.194, 24.295], [-9.286, -2.512, 24.298], [-5.113, -0.838, 24.305], [-5.114, -7.529, 24.305]]}, "structure_relaxed_in_r2scan": {"lattice_angstrom": [[-8.351, 0.0, 0.0], [-4.176, -8.351, 0.0], [-4.312, -1.252, 42.069]], "species": ["P", "P", "P", "P", "P", "Mo", "Mo", "Mo", "Mo", "Mo", "P", "P", "P", "P", "P", "Mo", "Mo", "Mo", "Mo", "Mo", "Ga", "Ga", "Ga", "Ga", "As", "Sb", "Sb", "Sb", "Sb", "Ga", "Ga", "Ga", "Ga", "As", "As", "As", "As", "Ga", "Ga", "Ga", "Ga", "Sb", "Sb", "Sb", "Sb", "Ga", "Ga", "Ga", "Ga", "As", "As", "As", "As", "Ga", "Ga", "Ga", "Ga", "Sb", "Sb", "Sb", "Sb", "Ga", "Ga", "Ga", "Ga", "As", "As", "As", "As", "Ga", "Ga", "Ga", "Ga", "Sb", "Sb", "Sb", "Sb", "Ga", "Ga", "Ga", "Ga", "As", "As", "As", "As", "Ga", "Ga", "Ga", "Ga", "Sb", "Sb", "Sb", "Sb", "P", "P", "P", "P", "P", "Mo", "Mo", "Mo", "Mo", "Mo", "P", "P", "P", "P", "P", "Mo", "Mo", "Mo", "Mo", "Mo", "P", "P", "P", "P", "P", "Mo", "Mo", "Mo", "Mo", "Mo", "P", "P", "P", "P", "P", "Mo", "Mo", "Mo", "Mo", "Mo", "P", "P", "P", "P", "P", "Mo", "Mo", "Mo", "Mo", "Mo"], "cartesian_positions_angstrom": [[-9.718, -7.937, -16.061], [-9.715, -4.616, -16.062], [-5.535, -2.932, -16.091], [-1.357, -1.277, -16.093], [-5.517, -6.278, -16.043], [-3.123, -2.96, -15.692], [-7.317, -4.602, -15.676], [-7.301, -1.253, -15.693], [-7.319, -7.953, -15.676], [-11.488, -6.279, -15.654], [-7.959, -6.279, -13.932], [-3.805, -1.325, -13.952], [-7.979, -2.877, -13.945], [-3.76, -4.595, -13.859], [-12.111, -7.955, -13.862], [-5.569, -2.989, -13.73], [-1.392, -1.211, -13.734], [-9.714, -4.573, -13.612], [-9.714, -7.975, -13.609], [-5.543, -6.28, -13.619], [-7.198, -4.554, -12.246], [-7.204, -8.006, -12.243], [-2.105, -2.755, -11.756], [-6.284, -1.454, -11.752], [-10.231, -6.275, -11.681], [-4.366, -6.264, -10.617], [-8.377, -2.033, -10.231], [-4.186, -2.135, -10.231], [-8.132, -6.263, -10.095], [-4.235, -8.239, -8.76], [-4.234, -4.281, -8.761], [-8.304, -4.096, -8.566], [-4.122, -0.076, -8.559], [-10.477, -4.202, -7.329], [-6.224, -4.194, -7.24], [-10.476, -8.325, -7.33], [-2.043, 0.022, -7.234], [-10.436, -6.264, -5.918], [-6.264, -6.26, -5.871], [-6.264, -2.058, -5.919], [-2.088, -2.117, -5.918], [-8.351, -6.264, -4.326], [-4.176, -6.264, -4.326], [-4.176, -2.088, -4.326], [-8.351, -2.088, -4.326], [-8.351, -4.176, -2.748], [-4.176, -4.176, -2.748], [-4.176, 0.0, -2.748], [0.0, 0.0, -2.748], [-10.439, -4.176, -1.374], [-6.264, -4.176, -1.374], [-10.439, -8.351, -1.374], [-2.088, 0.0, -1.374], [-10.439, -6.264, 0.0], [-6.264, -6.264, 0.0], [-6.264, -2.088, 0.0], [-2.088, -2.088, 0.0], [-8.351, -6.264, 1.579], [-4.176, -6.264, 1.579], [-4.176, -2.088, 1.579], [-8.351, -2.088, 1.579], [-8.351, -4.176, 3.158], [-4.176, -4.176, 3.158], [-4.176, 0.0, 3.158], [0.0, 0.0, 3.158], [-10.439, -4.176, 4.531], [-6.264, -4.176, 4.531], [-10.439, -8.351, 4.531], [-2.088, 0.0, 4.531], [-10.433, -6.276, 5.914], [-6.268, -6.274, 5.914], [-6.272, -2.077, 5.914], [-2.085, -2.076, 5.914], [-4.178, -2.036, 7.483], [-4.175, -6.322, 7.483], [-8.351, -6.285, 7.511], [-8.355, -2.073, 7.511], [-4.165, -4.18, 8.946], [-8.355, -4.18, 9.06], [-8.354, -8.343, 9.156], [-8.355, -0.016, 9.156], [-6.197, -4.181, 10.341], [-2.15, -4.181, 10.364], [-2.092, -0.014, 10.568], [-10.444, -8.347, 10.569], [-6.241, -6.186, 11.827], [-6.242, -2.178, 11.828], [-10.537, -6.178, 11.87], [-2.186, -2.183, 11.87], [-8.37, -5.617, 13.234], [-8.371, -2.749, 13.236], [-4.226, -6.098, 13.551], [-4.225, -2.264, 13.55], [-6.474, -0.79, 15.562], [-6.475, -7.579, 15.558], [-6.471, -4.183, 15.584], [-10.575, -5.839, 15.649], [-2.225, -2.528, 15.647], [-4.014, -4.183, 15.802], [-4.014, -7.463, 15.978], [-4.016, -0.907, 15.98], [-8.155, -5.849, 16.012], [-8.156, -2.518, 16.014], [-4.592, -5.837, 17.636], [-4.59, -2.535, 17.636], [-8.79, -7.549, 17.645], [-0.441, -0.822, 17.647], [-8.782, -4.189, 17.675], [-6.366, -4.184, 18.0], [-6.393, -7.512, 17.994], [-6.391, -0.852, 18.0], [-10.542, -5.854, 18.051], [-2.192, -2.518, 18.048], [-2.774, -4.184, 19.755], [-6.958, -2.514, 19.745], [-2.788, -0.827, 19.746], [-11.144, -7.541, 19.754], [-6.958, -5.858, 19.742], [-4.557, -5.848, 20.102], [-8.72, -4.186, 20.116], [-4.555, -2.521, 20.102], [-0.388, -0.85, 20.108], [-8.74, -7.522, 20.106], [-5.14, -4.186, 21.827], [-9.318, -2.514, 21.837], [-5.138, -0.847, 21.829], [-5.135, -7.527, 21.821], [-9.318, -5.864, 21.84], [-6.913, -5.861, 22.202], [-2.737, -4.188, 22.203], [-6.911, -2.517, 22.202], [-2.743, -0.841, 22.2], [-11.091, -7.533, 22.207], [-7.495, -4.195, 23.934], [-3.317, -2.513, 23.932], [-7.497, -0.847, 23.94], [-7.494, -7.528, 23.945], [-3.319, -5.864, 23.939], [-9.274, -5.865, 24.288], [-5.093, -4.196, 24.27], [-9.266, -2.512, 24.279], [-5.1, -0.843, 24.288], [-5.1, -7.528, 24.288]]}}, {"contact_face": "(0001)", "contact_strains_percent": [5.4, 1.4], "area_angstrom2": 87.2, "formula": "As20Ga47Mo36P46Sb20", "electron_barrier_eV": 0.24, "hole_barrier_eV": 0.18, "interface_energy_J_per_m2": 1.05, "k_mesh": [6, 2, 1], "largest_force_eV_per_angstrom": 0.081, "relaxation_settled": true, "thickest_mixed_layer_angstrom": 0.3, "contact_atoms": 82, "contact_atoms_over_3.6_angstrom_from_the_semiconductors": 60, "structure_from_the_learned_potential": {"lattice_angstrom": [[4.176, 4.176, 0.0], [-12.527, 8.351, 0.0], [2.258, 1.719, 40.47]], "species": ["P", "P", "P", "P", "P", "P", "P", "P", "P", "Mo", "Mo", "Mo", "Mo", "Mo", "Mo", "Mo", "Mo", "Mo", "P", "P", "P", "P", "P", "P", "P", "P", "P", "Ga", "Ga", "Ga", "Ga", "Ga", "Ga", "Ga", "Sb", "Sb", "Sb", "Sb", "Sb", "Ga", "Ga", "Ga", "Ga", "Ga", "As", "As", "As", "As", "As", "Ga", "Ga", "Ga", "Ga", "Ga", "Sb", "Sb", "Sb", "Sb", "Sb", "Ga", "Ga", "Ga", "Ga", "Ga", "As", "As", "As", "As", "As", "Ga", "Ga", "Ga", "Ga", "Ga", "Sb", "Sb", "Sb", "Sb", "Sb", "Ga", "Ga", "Ga", "Ga", "Ga", "As", "As", "As", "As", "As", "Ga", "Ga", "Ga", "Ga", "Ga", "Sb", "Sb", "Sb", "Sb", "Sb", "Ga", "Ga", "Ga", "Ga", "Ga", "As", "As", "As", "As", "As", "Ga", "Ga", "Ga", "P", "Ga", "Ga", "P", "P", "P", "P", "P", "P", "P", "P", "P", "Mo", "Mo", "Mo", "Mo", "Mo", "Mo", "Mo", "Mo", "Mo", "P", "P", "P", "P", "P", "P", "P", "P", "P", "Mo", "Mo", "Mo", "Mo", "Mo", "Mo", "Mo", "Mo", "Mo", "P", "P", "P", "P", "P", "P", "P", "P", "P", "Mo", "Mo", "Mo", "Mo", "Mo", "Mo", "Mo", "Mo", "Mo"], "cartesian_positions_angstrom": [[0.678, 3.453, -17.154], [-3.958, 8.075, -17.14], [-0.251, 0.182, -17.13], [-4.887, 4.82, -17.137], [-1.651, 5.769, -17.14], [-2.573, 2.513, -17.137], [-9.522, 9.462, -17.101], [-7.214, 7.16, -17.101], [-6.269, 10.413, -17.091], [-6.744, 5.269, -15.592], [1.126, 1.598, -15.583], [2.069, 4.822, -15.579], [-5.805, 8.537, -15.559], [-1.194, 3.913, -15.582], [-3.525, 6.209, -15.569], [-8.154, 10.837, -15.525], [-0.27, 7.131, -15.547], [-9.065, 7.615, -15.472], [-0.181, 0.189, -14.079], [0.641, 3.445, -14.086], [-3.949, 8.07, -14.055], [-7.115, 7.114, -14.046], [-2.55, 2.545, -14.072], [-1.686, 5.764, -14.051], [-4.91, 4.804, -14.045], [-6.28, 10.372, -14.0], [-9.601, 9.532, -13.99], [2.219, 4.537, -12.539], [-2.382, 8.494, -12.101], [-10.262, 10.427, -11.828], [-6.429, 7.368, -11.761], [-2.042, 5.386, -11.732], [-6.268, 9.837, -11.69], [-2.214, 2.858, -11.668], [-4.241, 6.284, -10.448], [0.033, 2.064, -10.361], [-8.337, 6.276, -10.258], [-0.073, 6.272, -10.202], [-8.287, 10.437, -10.144], [-4.103, 8.303, -8.709], [0.096, 4.134, -8.695], [-4.29, 4.252, -8.697], [-0.003, 0.046, -8.651], [-8.387, 8.34, -8.6], [-10.459, 8.363, -7.247], [-2.105, 8.36, -7.245], [-6.234, 8.335, -7.316], [2.109, 4.188, -7.258], [-2.091, 4.182, -7.379], [-6.264, 10.42, -5.914], [-2.083, 6.232, -5.926], [-6.266, 6.285, -5.903], [-10.435, 10.451, -5.891], [-2.094, 2.133, -5.926], [-8.351, 6.264, -4.326], [0.0, 6.264, -4.326], [-4.176, 6.264, -4.326], [-8.351, 10.439, -4.326], [0.0, 2.088, -4.326], [-8.351, 8.351, -2.748], [-4.176, 4.176, -2.748], [-4.176, 8.351, -2.748], [0.0, 0.0, -2.748], [0.0, 4.176, -2.748], [-10.439, 8.351, -1.374], [-2.088, 8.351, -1.374], [-6.264, 8.351, -1.374], [2.088, 4.176, -1.374], [-2.088, 4.176, -1.374], [-6.264, 10.439, 0.0], [-2.088, 6.264, 0.0], [-6.264, 6.264, 0.0], [-10.439, 10.439, 0.0], [-2.088, 2.088, 0.0], [-8.351, 6.264, 1.579], [0.0, 6.264, 1.579], [-4.176, 6.264, 1.579], [-8.351, 10.439, 1.579], [0.0, 2.088, 1.579], [-8.351, 8.351, 3.158], [-4.176, 4.176, 3.158], [-4.176, 8.351, 3.158], [0.0, 0.0, 3.158], [0.0, 4.176, 3.158], [-10.439, 8.351, 4.531], [-2.088, 8.351, 4.531], [-6.264, 8.351, 4.531], [2.088, 4.176, 4.531], [-2.088, 4.176, 4.531], [-6.267, 10.438, 5.879], [-2.119, 6.264, 5.923], [-6.253, 6.267, 5.896], [-10.486, 10.434, 5.925], [-2.026, 2.094, 5.917], [-8.362, 6.279, 7.438], [-8.359, 10.352, 7.442], [0.036, 6.262, 7.44], [-4.212, 6.304, 7.516], [0.013, 2.06, 7.642], [-4.289, 4.146, 9.024], [-8.242, 12.334, 9.081], [-4.26, 8.451, 9.082], [0.011, 4.285, 9.142], [-8.32, 8.301, 9.088], [-2.179, 4.623, 10.279], [-6.338, 4.282, 10.414], [-10.351, 8.074, 10.49], [2.18, 3.886, 10.534], [-6.307, 8.285, 10.537], [-3.014, 6.527, 11.649], [-5.5, 6.196, 11.683], [1.582, 1.702, 11.76], [-0.96, 1.281, 11.991], [-6.148, 10.205, 12.066], [-1.945, 3.425, 12.273], [-4.96, 9.001, 13.989], [-0.358, 4.164, 13.978], [-5.896, 5.728, 13.989], [-8.203, 7.953, 13.993], [-2.629, 6.556, 13.999], [-7.218, 11.117, 14.021], [-3.523, 3.272, 14.007], [-10.526, 10.211, 14.044], [-1.22, 0.929, 14.114], [-5.418, 3.794, 15.455], [-4.5, 7.06, 15.498], [1.046, 5.583, 15.5], [-9.122, 11.583, 15.513], [-10.048, 8.364, 15.541], [-7.748, 6.124, 15.536], [-2.18, 4.684, 15.538], [0.141, 2.351, 15.542], [-6.819, 9.307, 15.575], [-2.631, 6.58, 17.059], [-3.571, 3.299, 17.061], [-5.865, 5.645, 17.069], [-1.249, 0.959, 17.083], [-7.265, 11.172, 17.11], [-4.942, 8.888, 17.106], [-10.515, 10.241, 17.108], [-0.323, 4.224, 17.1], [-8.199, 7.94, 17.129], [-9.133, 11.634, 18.652], [-10.063, 8.387, 18.675], [1.066, 5.613, 18.635], [0.14, 2.354, 18.65], [-5.424, 3.772, 18.627], [-2.188, 4.695, 18.641], [-7.732, 6.08, 18.667], [-4.488, 7.016, 18.645], [-6.81, 9.322, 18.686], [-7.27, 11.187, 20.235], [-8.193, 7.941, 20.237], [-1.244, 0.978, 20.21], [-10.518, 10.257, 20.223], [-3.562, 3.306, 20.197], [-0.317, 4.231, 20.198], [-5.872, 5.629, 20.219], [-2.63, 6.556, 20.205], [-4.943, 8.874, 20.23], [-9.133, 11.64, 21.784], [-10.056, 8.39, 21.804], [1.064, 5.618, 21.769], [0.143, 2.368, 21.77], [-5.424, 3.756, 21.769], [-2.177, 4.686, 21.774], [-7.742, 6.083, 21.796], [-4.492, 7.009, 21.778], [-6.81, 9.327, 21.814]]}, "structure_relaxed_in_r2scan": {"lattice_angstrom": [[4.176, 4.176, 0.0], [-12.527, 8.351, 0.0], [2.254, 1.72, 40.386]], "species": ["P", "P", "P", "P", "P", "P", "P", "P", "P", "Mo", "Mo", "Mo", "Mo", "Mo", "Mo", "Mo", "Mo", "Mo", "P", "P", "P", "P", "P", "P", "P", "P", "P", "Ga", "Ga", "Ga", "Ga", "Ga", "Ga", "Ga", "Sb", "Sb", "Sb", "Sb", "Sb", "Ga", "Ga", "Ga", "Ga", "Ga", "As", "As", "As", "As", "As", "Ga", "Ga", "Ga", "Ga", "Ga", "Sb", "Sb", "Sb", "Sb", "Sb", "Ga", "Ga", "Ga", "Ga", "Ga", "As", "As", "As", "As", "As", "Ga", "Ga", "Ga", "Ga", "Ga", "Sb", "Sb", "Sb", "Sb", "Sb", "Ga", "Ga", "Ga", "Ga", "Ga", "As", "As", "As", "As", "As", "Ga", "Ga", "Ga", "Ga", "Ga", "Sb", "Sb", "Sb", "Sb", "Sb", "Ga", "Ga", "Ga", "Ga", "Ga", "As", "As", "As", "As", "As", "Ga", "Ga", "Ga", "P", "Ga", "Ga", "P", "P", "P", "P", "P", "P", "P", "P", "P", "Mo", "Mo", "Mo", "Mo", "Mo", "Mo", "Mo", "Mo", "Mo", "P", "P", "P", "P", "P", "P", "P", "P", "P", "Mo", "Mo", "Mo", "Mo", "Mo", "Mo", "Mo", "Mo", "Mo", "P", "P", "P", "P", "P", "P", "P", "P", "P", "Mo", "Mo", "Mo", "Mo", "Mo", "Mo", "Mo", "Mo", "Mo"], "cartesian_positions_angstrom": [[0.676, 3.451, -17.127], [-3.952, 8.072, -17.12], [-0.246, 0.179, -17.111], [-4.878, 4.82, -17.11], [-1.645, 5.763, -17.106], [-2.566, 2.496, -17.097], [-9.52, 9.462, -17.074], [-7.203, 7.154, -17.081], [-6.262, 10.41, -17.07], [-6.741, 5.256, -15.568], [1.129, 1.59, -15.577], [2.084, 4.793, -15.547], [-5.801, 8.534, -15.542], [-1.196, 3.899, -15.564], [-3.527, 6.21, -15.543], [-8.153, 10.833, -15.523], [-0.268, 7.113, -15.523], [-9.071, 7.608, -15.458], [-0.151, 0.175, -14.062], [0.626, 3.409, -14.069], [-3.956, 8.082, -14.039], [-7.121, 7.11, -14.035], [-2.539, 2.52, -14.046], [-1.683, 5.746, -14.046], [-4.898, 4.786, -14.053], [-6.285, 10.366, -14.001], [-9.602, 9.526, -13.978], [2.233, 4.51, -12.53], [-2.326, 8.544, -12.202], [-10.261, 10.384, -11.817], [-6.428, 7.372, -11.749], [-2.069, 5.433, -11.724], [-6.257, 9.847, -11.699], [-2.206, 2.871, -11.674], [-4.259, 6.274, -10.434], [0.035, 2.079, -10.375], [-8.345, 6.292, -10.251], [-0.076, 6.277, -10.222], [-8.279, 10.443, -10.154], [-4.1, 8.31, -8.709], [0.092, 4.151, -8.686], [-4.292, 4.244, -8.691], [-0.008, 0.058, -8.654], [-8.405, 8.344, -8.591], [-10.473, 8.372, -7.242], [-2.105, 8.358, -7.235], [-6.239, 8.34, -7.324], [2.11, 4.192, -7.257], [-2.094, 4.18, -7.379], [-6.266, 10.42, -5.914], [-2.084, 6.23, -5.922], [-6.266, 6.29, -5.901], [-10.436, 10.456, -5.886], [-2.094, 2.133, -5.923], [-8.351, 6.264, -4.326], [0.0, 6.264, -4.326], [-4.176, 6.264, -4.326], [-8.351, 10.439, -4.326], [0.0, 2.088, -4.326], [-8.351, 8.351, -2.748], [-4.176, 4.176, -2.748], [-4.176, 8.351, -2.748], [0.0, 0.0, -2.748], [0.0, 4.176, -2.748], [-10.439, 8.351, -1.374], [-2.088, 8.351, -1.374], [-6.264, 8.351, -1.374], [2.088, 4.176, -1.374], [-2.088, 4.176, -1.374], [-6.264, 10.439, 0.0], [-2.088, 6.264, 0.0], [-6.264, 6.264, 0.0], [-10.439, 10.439, 0.0], [-2.088, 2.088, 0.0], [-8.351, 6.264, 1.579], [0.0, 6.264, 1.579], [-4.176, 6.264, 1.579], [-8.351, 10.439, 1.579], [0.0, 2.088, 1.579], [-8.351, 8.351, 3.158], [-4.176, 4.176, 3.158], [-4.176, 8.351, 3.158], [0.0, 0.0, 3.158], [0.0, 4.176, 3.158], [-10.439, 8.351, 4.531], [-2.088, 8.351, 4.531], [-6.264, 8.351, 4.531], [2.088, 4.176, 4.531], [-2.088, 4.176, 4.531], [-6.258, 10.44, 5.882], [-2.117, 6.261, 5.93], [-6.257, 6.266, 5.901], [-10.482, 10.435, 5.934], [-2.035, 2.094, 5.926], [-8.361, 6.29, 7.446], [-8.352, 10.353, 7.436], [0.033, 6.265, 7.447], [-4.214, 6.308, 7.517], [0.01, 2.067, 7.646], [-4.294, 4.155, 9.027], [-8.242, 12.341, 9.073], [-4.263, 8.452, 9.082], [0.016, 4.285, 9.146], [-8.315, 8.322, 9.097], [-2.178, 4.639, 10.284], [-6.338, 4.304, 10.417], [-10.357, 8.08, 10.477], [2.182, 3.876, 10.542], [-6.306, 8.317, 10.544], [-3.026, 6.548, 11.656], [-5.507, 6.228, 11.702], [1.585, 1.695, 11.773], [-0.956, 1.283, 11.983], [-6.096, 10.235, 12.1], [-1.941, 3.405, 12.265], [-4.96, 9.006, 14.006], [-0.371, 4.164, 13.979], [-5.918, 5.724, 13.998], [-8.206, 7.922, 13.973], [-2.626, 6.547, 14.004], [-7.224, 11.103, 14.032], [-3.528, 3.29, 14.001], [-10.537, 10.186, 14.06], [-1.221, 0.914, 14.111], [-5.417, 3.79, 15.462], [-4.504, 7.056, 15.501], [1.031, 5.581, 15.494], [-9.122, 11.561, 15.514], [-10.046, 8.344, 15.549], [-7.746, 6.121, 15.558], [-2.182, 4.685, 15.546], [0.134, 2.344, 15.547], [-6.824, 9.293, 15.578], [-2.628, 6.582, 17.057], [-3.567, 3.3, 17.051], [-5.858, 5.647, 17.069], [-1.254, 0.95, 17.053], [-7.261, 11.164, 17.112], [-4.94, 8.888, 17.112], [-10.519, 10.23, 17.094], [-0.326, 4.222, 17.087], [-8.196, 7.938, 17.138], [-9.141, 11.627, 18.629], [-10.072, 8.378, 18.656], [1.061, 5.603, 18.611], [0.133, 2.345, 18.627], [-5.422, 3.762, 18.61], [-2.187, 4.687, 18.622], [-7.734, 6.072, 18.653], [-4.486, 7.01, 18.63], [-6.815, 9.315, 18.668], [-7.273, 11.184, 20.206], [-8.194, 7.941, 20.207], [-1.25, 0.973, 20.174], [-10.523, 10.254, 20.189], [-3.559, 3.3, 20.165], [-0.319, 4.226, 20.172], [-5.866, 5.621, 20.185], [-2.622, 6.55, 20.177], [-4.941, 8.871, 20.205], [-9.14, 11.635, 21.738], [-10.06, 8.384, 21.758], [1.059, 5.61, 21.726], [0.136, 2.358, 21.732], [-5.422, 3.746, 21.73], [-2.179, 4.676, 21.739], [-7.742, 6.078, 21.752], [-4.492, 6.999, 21.738], [-6.815, 9.321, 21.773]]}}], "notes_on_the_results": {"notes": ["at electron barriers under 0.19 eV the Fermi level is inside r²SCAN's own conduction band, whose electrons may hold the barrier up", "the search could add or remove atoms at the chemical potentials given, as if from a reservoir, and the interface energy includes what that gained; had the two crystals been their only source, with pure elements left over or the alloy's proportions shifted, the same cells would give 1.37 J/m², or less if those elements reacted in turn", "along (001) this ordered alloy is a stack of pure planes, and the search tried only three of each face's four endings, so which parent compound's layer meets the contact, and a surplus of up to a plane, may come from that limit or from only a slight preference"]}, "run_times": ["structure search with the learned potential PET-MAD, 8 runs (136 to 210 atoms): 341 to 923 s each on 16 vCPUs (AMD EPYC, Intel Xeon).", "r²SCAN relaxation in our DFT code, 3 runs (136 to 169 atoms): 111 to 173 s each on 16 vCPUs (AMD EPYC, Intel Xeon).", "r²SCAN single point in our DFT code (136 atoms): 1,058 s on 16 vCPUs (AMD EPYC).", "r²SCAN relaxation in our DFT code (206 atoms): 137 s on 60 vCPUs (Intel Xeon).", "r²SCAN single point in our DFT code, 2 runs (169 to 206 atoms): 158 to 170 s each on 60 vCPUs (AMD EPYC, Intel Xeon).", "r²SCAN single point in our DFT code (143 atoms): 260 s on 16 vCPUs (AMD EPYC)."]}